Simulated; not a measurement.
{"formula": "Sr2CuAs2", "space_group": "C2/m", "property": "band gap", "method": {"name": "HSE06, without phonons or spin–orbit coupling, but for the values that name the coupling", "program": "dft", "known_error": "In our tests on 80 compounds of Cu or Ag, HSE06 missed the measured gap by 0.35 eV on average, and was usually too narrow."}, "notes": ["The change that spin–orbit coupling makes to the gap is from HSE06 made self-consistent with it.", "Coordinates of k are in the reciprocal axes of the conventional cell."], "caution": "The crystal's structure or ground state is in some doubt; see the notes after the results.", "structure": {"cell": {"a": 11.36, "b": 4.243, "c": 10.892, "beta": 110.12}, "sites": [["Sr", "4i", 0.0869, 0, 0.4065], ["Sr", "4i", 0.3059, 0, 0.856], ["Cu", "4i", 0.423, 0, 0.178], ["As", "4i", 0.046, 0, 0.9091], ["As", "4i", 0.3436, 0, 0.3543]], "relaxed_in": "r²SCAN+rVV10", "starting_structure": "a calculated one from the Alexandria database"}, "values": {"band_gap_eV": 0.31, "gap_type": "indirect", "valence_top_at": "zone-boundary point k = (1, 0, 0)", "conduction_bottom_at": "Γ", "least_direct_gap_eV": 0.48, "least_direct_gap_at": "zone-boundary point k = (1, 0, 0)", "band_gap_with_spin_orbit_eV": 0.31, "least_direct_gap_with_spin_orbit_eV": 0.48}, "ground_state": {"method": "r²SCAN+rVV10", "program": "dft", "energy_above_hull_meV_per_atom": 62, "band_gap_eV": 0.0, "magnetic_order": "none"}, "notes_on_the_results": {"notes": ["The remaining notes are on the crystal's structure and ground state.", "The ground state's bands, in r²SCAN+rVV10, touch or overlap only slightly, and that functional can close a real gap."]}, "run_times": {"this_property": ["HSE06 single point with band energies, 6 runs (10 atoms): from 14 s (30 k-points, bands at 6 k-points) to 41 s (100 k-points, bands at 5 k-points) on 16 vCPUs (AMD EPYC), summing to 2.7 min.", "r²SCAN+SOC single point with band energies (10 atoms, 135 k-points, with a search for the band edges over many further k-points): 23 s on 16 vCPUs (AMD EPYC).", "HSE06+SOC single point with band energies, 2 runs (10 atoms, 48 k-points): 81 s (bands at 1 k-point) and 2.5 min (bands at 5 k-points) on 32 vCPUs (AMD EPYC).", "r²SCAN single point (10 atoms, 48 k-points): 13 s on 4 vCPUs (AMD EPYC).", "r²SCAN single point (10 atoms, 400 k-points): 14 s on 16 vCPUs (AMD EPYC).", "r²SCAN single point with band energies, 2 runs (10 atoms, 180 k-points): 7 s (bands at 28 k-points) and 21 s (bands at 282 k-points) on 16 vCPUs (AMD EPYC).", "r²SCAN single point with band energies (10 atoms, 180 k-points, bands at 15 k-points): 26 s on 4 vCPUs (AMD EPYC).", "Together these used 3.1 vCPU-hours."]}}